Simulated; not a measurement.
{"formula": "ScAl", "space_group": "Pbam", "property": "orbital make-up of the electronic states", "method": {"name": "r²SCAN, with Löwdin's projections of the states", "program": "our DFT code", "known_error": "In our tests on 61 crystals, our DFT code and VASP agreed within 0.05 eV on a centre and 1 point on a share nine times in ten, but another choice of orbitals often changes a share by 10 to 60% of itself, and typically moves a centre by 0.1 eV, or by 0.3 for an early metal's d and 0.7 for a metal's p."}, "notes": ["Our DFT code projects the states on free atoms' orbitals, made orthogonal by Löwdin's method, and our own script averages over energy, so counts and shares are approximate.", "A shell's centre is the mean energy of the middle 80% of its filled states, over all its element's atoms, and its marks are the means around their 10% and 90% points. Its count includes its share of the bonds, so a formally empty shell has one too.", "Energies are from the Fermi level, and states are counted down to −17 eV. A shell may have gaps between its marks, so its centre is a mean and needn't be a level. Weight in a distant band can pull a mark far out, and the centre too.", "Densities of states are of both spins, and are converged to about 5%, except beside narrow peaks and in dips. Those at the Fermi level are averaged over about 0.1 eV, so beside a steep edge they take in its tail.", "The rest of the states lies in shells that aren't named, such as most elements' outer s, or in no orbital, as between the atoms. Most metals' empty p shells aren't projected on, so their neighbours' counts and shares take in part of that weight.", "The d shell of Sc is wide enough to take in part of the neighbours' states, so its weight in the filled states and at the Fermi level can be too high."], "values": {"filled_shells": {"Sc 3d": {"electrons_per_atom": 1.9, "centre_eV": -1.76, "lower_mark_eV": -4.7, "upper_mark_eV": -0.3}, "Al 3p": {"electrons_per_atom": 2.5, "centre_eV": -2.67, "lower_mark_eV": -5.9, "upper_mark_eV": -0.9}}, "states_at_the_fermi_level_per_eV_per_atom": 0.53, "mean_states_per_eV_per_atom_in_ranges_from_the_fermi_level": {"−1.5 to 0 eV": 0.54, "−0.3 to 0 eV": 0.39, "0 to 0.3 eV": 0.8, "0 to 1.5 eV": 0.91}, "shares_at_the_fermi_level_percent": {"Sc 3d": 74, "Al 3p": 14, "the rest": 12}, "states_at_the_fermi_level_per_eV_per_atom_of_its_element": {"Sc 3d": 0.79, "Al 3p": 0.15}}, "structure": {"cell": {"a": 5.035, "b": 9.896, "c": 3.116}, "sites": [["Sc", "4g", 0.1826, 0.1378, 0], ["Al", "4h", 0.1755, 0.395, 0.5]], "relaxed_in": "r²SCAN", "starting_structure": "a calculated one from the Open Quantum Materials Database"}, "ground_state": {"method": "r²SCAN", "program": "our DFT code", "energy_above_hull_meV_per_atom": 0, "magnetic_order": "none"}, "notes_on_the_results": {"notes": ["Within 1.5 eV of the Fermi level the density of states, per eV and atom and averaged over about 0.1 eV, is highest (1.15) at the upper end of that range. Within 1.5 eV of the Fermi level it is lowest (0.37) at −0.20 eV."]}, "run_times": {"this_property": ["Our DFT code, r²SCAN single point with density of states (8 atoms, 308 k-points, 1,911-point k-mesh for the density of states): 12 s on 16 vCPUs (AMD EPYC)."]}}